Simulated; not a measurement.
{"formula": "PrB6", "space_group": "Pm-3m", "property": "relaxed structure and ground state", "method": {"name": "PBE0", "program": "our DFT code", "in_general": "The crystal is relaxed with density functional theory in our DFT code, a plane-wave PAW code, using PBE0, a hybrid functional with a quarter of exact exchange, with spin. DFT starts from a learned potential's guess (PET-MAD or PET-OMat) where that lies near the starting structure, and from the starting structure too where the guess goes far. A few collinear magnetic orders are tried wherever a moment survives, and the relaxation keeps the starting symmetry unless such an order lowers it. All this is at 0 K, for perfectly ordered crystals, without zero-point energy, spin–orbit coupling, a Hubbard U or long-range dispersion forces. Here r²SCAN relaxes each crystal first and searches its magnetic orders. PBE0 then relaxes it again on a coarser k-mesh, and its energy is corrected to the usual mesh by the change that r²SCAN shows between the two. In HSE06, where we tested it, that leaves an error of about 2 meV per atom in an insulator, and up to 20 in a metal. Where both functionals give a crystal no moments and a gap of over 0.15 eV, and r²SCAN shows that the coarser mesh displaces its structure, that is corrected in the same way.", "caveats": ["Holding 4f in the core can leave false steps in formation energy against La and Lu, which keep it in the valence. We haven't measured them in PBE0. A frozen 4f shell overstates the lanthanides' contraction. In our r²SCAN tests against measured cells, insulators' volumes were typically 2% too large with Pr or Nd and 1 to 2% too small with Dy to Tm, against 0.5% too large with Y, La or Lu.", "Our PAW files hold the 4f electrons of Pr in the core, as those of a trivalent ion, so its 4f moments and levels are left out unless a method treats that shell by name."]}, "notes": ["Pr is calculated as trivalent, with its 4f electrons held in the core, so their moment and levels are left out. Its PAW file is pslibrary's, regenerated by Quantum ESPRESSO 7.5's atomic code with an added f projector that was set by agreement with VASP.", "Holding 4f in the core can leave false steps in formation energy against La and Lu, which keep it in the valence. We haven't measured them in PBE0. A frozen 4f shell overstates the lanthanides' contraction. In our r²SCAN tests against measured cells, insulators' volumes were typically 2% too large with Pr or Nd and 1 to 2% too small with Dy to Tm, against 0.5% too large with Y, La or Lu.", "PBE0 began from r²SCAN's result, and ran on a coarser k-mesh. Its energy is corrected to the usual mesh by the change that r²SCAN shows between the two, which in a metal leaves it uncertain by 5 to 20 meV per atom."], "values": {"volume_Å3_per_atom": 10.06, "density_g_per_cm3": 4.85, "formation_energy_eV_per_atom": -0.524, "band_gap_eV": 0.0, "magnetic_order_without_4f_moments": "none"}, "structure": {"cell": {"a": 4.13}, "sites": [["Pr", "1a", 0, 0, 0], ["B", "6f", 0.2005, 0.5, 0.5]], "relaxed_in": "PBE0", "starting_structure": "a measured one from the Crystallography Open Database", "before_relaxation": {"space_group": "Pm-3m", "cell": {"a": 4.121}, "sites": [["Pr", "1a", 0, 0, 0], ["B", "6f", 0.207, 0.5, 0.5]]}}, "measured": ["Measured at an unlisted temperature: a = 4.121 Å (Wyckoff, The Structure of Crystals, supplement to the second edition, 1935; COD 5910067). Cells that old were often given in kX units, and so may be 0.2% too short. The relaxed volume is 0.7% larger. In the measured cell, the relaxed fractional coordinates put every atom within 0.03 Å of its measured place."], "notes_on_the_results": {"notes": ["Relaxed PrB₆: space group Pm-3m, 7 atoms in the primitive cell, 10.06 Å³ per atom, 4.85 g/cm³", "Neighbours: Pr has 24 B at 3.04 Å. B has 5 B (1 at 1.66 and 4 at 1.75 Å) and 4 Pr at 3.04 Å.", "Formation energy: −0.524 eV per atom, from double hcp Pr (space group P6_3/mmc) and α-rhombohedral B (space group R-3m).", "Magnetism: no moments. Pr's 4f moment is left out, since its 4f electrons are held in the core.", "r²SCAN had relaxed the crystal to 10.14 Å³ per atom.", "Band gap (PBE0): none, so it is a metal."]}, "run_times": {"this_calculation": ["Our DFT code, r²SCAN single point, 6 runs (7 atoms): from 4 s (1,372 k-points) to 6 s (500 k-points, spin-polarised, light settings) on 4 vCPUs (AMD EPYC), summing to 29 s.", "Our DFT code, r²SCAN relaxation (7 atoms, 9×9×9 k-mesh, 6 steps): 8 s on 4 vCPUs (AMD EPYC).", "Our DFT code, PBE0 relaxation (7 atoms, 256 k-points, 4 steps): 55 s on 16 vCPUs (Intel Xeon).", "Together these used 17 vCPU-minutes."]}}